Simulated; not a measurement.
{"formula": "Cs3NpBr6", "space_group": "P2_1/c", "property": "Bader charges", "method": {"name": "r²SCAN+U (U = 1 eV on Np), with Bader's analysis of the density", "program": "our DFT code", "known_error": "In our tests on over 100 crystals, our DFT code's and VASP's mean charges of an element differed by 0.01 e in the median, and by about 0.3 e at most, in perchlorates, where our DFT code's match a calculation with all the electrons."}, "notes": ["A Bader charge is not an oxidation state: in a salt it's usually smaller, and in an alloy it also counts how the atoms share the space.", "Our own script averages the atoms' charges, and gives any maximum of the density on a bond between two like atoms of a non-metal or metalloid to those atoms.", "The values leave out spin–orbit coupling.", "The remaining notes are on the crystal's structure and ground state.", "The ground state's moments on neptunium are the spins alone, without the orbital moments that spin–orbit coupling brings. The real moments on neptunium, and their order, may be quite different, or they may vanish.", "With spin–orbit coupling a gap in r²SCAN+U is usually too narrow, so it needn't be nearer the real one than the gap without.", "r²SCAN+U can choose the wrong magnetic order, or give one to a crystal that really has none."], "caution": "The crystal's structure or ground state is in some doubt; see the notes after the results.", "values": {"mean_charges_e": {"Cs": 0.86, "Np": 2.0, "Br": -0.77}, "mean_basin_volumes_Å3": {"Cs": 41.4, "Np": 22.2, "Br": 46.1}}, "structure": {"cell": {"a": 8.369, "b": 9.11, "c": 14.85, "beta": 125.93}, "sites": [["Cs", "2a", 0, 0, 0], ["Cs", "4e", 0.2778, 0.0765, 0.7469], ["Np", "2d", 0.5, 0, 0.5], ["Br", "4e", 0.1527, 0.0546, 0.2756], ["Br", "4e", 0.271, 0.6724, 0.052], ["Br", "4e", 0.4093, 0.2306, 0.0691]], "relaxed_in": "r²SCAN+U (U = 1 eV on Np)", "starting_structure": "a calculated one from the Alexandria database"}, "ground_state": {"method": "r²SCAN+U", "program": "our DFT code", "energy_above_hull_meV_per_atom": 20, "magnetic_order": "ferromagnetic", "kind_of_order_is_decided_in_this_method": false}, "notes_on_the_results": {"notes": ["The basins leave out 8% of the cell, where the density is under 0.001 electrons per bohr³.", "The remaining notes are on the crystal's structure and ground state.", "The crystal lies 20 meV per atom above another structure of this formula, one built by analogy with a form of Cs₃LaBr₆, in space group P2_1/c too but with its atoms arranged differently.", "The magnetic order is undecided, since the lowest states are too close to rank with confidence. The spins lie 8.4 Å or more apart and hardly couple, so they would be paramagnetic at all but the lowest temperatures."]}, "run_times": {"this_property": ["Our DFT code, r²SCAN+U single point with Bader charges (20 atoms, 54 k-points, spin-polarised): 44 s on 16 vCPUs (AMD EPYC)."]}}